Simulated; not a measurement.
{"formula": "Na4SnO3", "space_group": "Cc", "property": "piezoelectric response", "method": {"name": "r²SCAN, from the Berry phases and stresses of strained cells, the Born charges and the vibrations at Γ, at 0 K", "program": "dft", "known_error": "In our tests of r²SCAN on three crystals like wurtzite, d₃₃ was 2 to 20% from the measured one, and a soft crystal's coefficients, or those whose electrons' and atoms' parts largely cancel, can be much further off."}, "notes": ["The coefficients are the independent ones of one domain, in Voigt's notation, with x along a and y in the plane of a and b. e is for a held strain, and d for a free crystal. Both change sign in the inverted crystal.", "The values leave out spin–orbit coupling.", "The remaining notes are on the crystal's structure and ground state.", "The gap in r²SCAN is typically 20 to 30% too narrow, by our tests."], "structure": {"cell": {"a": 5.785, "b": 16.627, "c": 5.852, "beta": 110.08}, "sites": [["Na", "4a", 0, 0.0338, 0], ["Na", "4a", 0.017, 0.4565, 0.0328], ["Na", "4a", 0.0184, 0.2467, 0.0049], ["Na", "4a", 0.4681, 0.3591, 0.0601], ["Sn", "4a", 0.0209, 0.3574, 0.5039], ["O", "4a", 0.222, 0.3396, 0.283], ["O", "4a", 0.2541, 0.4343, 0.7408], ["O", "4a", 0.2773, 0.0623, 0.7907]], "relaxed_in": "r²SCAN", "starting_structure": "a calculated one from the Materials Project"}, "values": {"largest_longitudinal_e_C_per_m2": 0.51, "largest_longitudinal_d_pC_per_N": 10.3, "largest_shear_d_pC_per_N": 11.3, "size_of_hydrostatic_d_pC_per_N": 4.2, "largest_longitudinal_g_mV_m_per_N": 142, "largest_thickness_coupling_k2_percent": 5.6, "largest_shear_thickness_coupling_k2_percent": 4.2, "largest_clamped_film_e31f_C_per_m2": 0.29, "largest_harvesting_figure_GPa": 1.1, "e_C_per_m2": {"e11": -0.27, "e12": -0.02, "e13": -0.2, "e15": 0.16, "e24": 0.15, "e26": 0.03, "e31": 0.04, "e32": -0.01, "e33": 0.11, "e35": -0.25}, "d_pC_per_N": {"d11": -4.0, "d12": 3.1, "d13": -2.9, "d15": 7.8, "d24": 5.9, "d26": 1.3, "d31": 0.8, "d32": -2.0, "d33": 2.8, "d35": -10.8}, "elastic_constants_GPa": {"C11": 77.8, "C12": 25.2, "C13": 24.7, "C22": 51.5, "C23": 26.0, "C33": 83.2, "C44": 25.3, "C55": 25.8, "C66": 27.2, "C15": 4.1, "C25": -0.4, "C35": 8.2, "C46": -0.3}}, "ground_state": {"method": "r²SCAN", "program": "dft", "energy_above_hull_meV_per_atom": 0, "magnetic_order": "none"}, "notes_on_the_results": {"notes": ["The longitudinal e is largest in size along (x, y, z) = (−0.73, 0.00, 0.68), at +0.51 C/m². Of that, +0.36 comes from the electrons with the atoms held, and +0.15 from the atoms' shifts, to which the vibration at 159 cm⁻¹ (78% Na and 17% Sn, by kinetic energy) gives +0.33.", "A plate's most nearly longitudinal thickness vibration has a coupling k² of up to 5.6%, with the plate's normal along (x, y, z) = (−0.72, 0.00, 0.69). Along it, the static permittivity with the cell held is 7.6, and the stiffness against stretching is 66 GPa. A shear thickness vibration's k² is up to 4.2%, with the normal along (x, y, z) = (−0.13, 0.00, 0.99). Its motion is along (x, y, z) = (1.00, 0.00, −0.01), with an e of 0.28 C/m² in size and a stiffness at zero field of 25.6 GPa. The static permittivity along that normal is 8.0.", "In a film that its substrate holds in the plane, the transverse coefficient e₃₁,f, which is the charge on its faces for a stretch in the plane, is up to 0.29 C/m² in size, with the film's normal along (x, y, z) = (−0.58, 0.27, 0.77). With that normal, e₃₁,f is −0.29 C/m² for a stretch along (x, y, z) = (0.67, −0.37, 0.64), against −0.14 for one across that. Of the −0.29, −0.17 comes from the electrons with the atoms held, and −0.12 from the atoms' shifts, to which the vibration at 112 cm⁻¹ (66% Na and 24% O, by kinetic energy) gives −0.07. The harvesting figure e₃₁,f²/ε is up to 1.1 GPa, with the normal along (x, y, z) = (−0.59, 0.26, 0.76), where the film's relative permittivity is 8.1.", "In size, the largest longitudinal d is 10.3 pC/N, along (x, y, z) = (−0.69, 0.00, 0.72). The largest voltage coefficient g of a plate with electrodes on its faces, which is d over the free crystal's permittivity, both along its normal, is 142 mV m/N, along (x, y, z) = (−0.71, 0.00, 0.70). The largest shear coefficient of any cut is 11.3 pC/N in size, with the field along (x, y, z) = (−0.74, 0.58, 0.34), and the shear in a plane that contains the field. The hydrostatic coefficient, which is the polarisation that an equal pressure on all sides gives, is 4.2 pC/N in size."]}, "run_times": {"this_property": ["r²SCAN DFPT Γ-point phonons, permittivity and Born charges with their ground state (16 atoms, 60 k-points, further k-points of its own for the field's response): 64 s on 16 vCPUs (AMD EPYC).", "r²SCAN single point with Berry-phase polarisation, 5 runs (16 atoms, 5×5×5 k-mesh): 26 to 35 s each on 4 vCPUs (AMD EPYC), summing to 2.5 min.", "r²SCAN single point with Berry-phase polarisation, 4 runs (16 atoms, 5×5×5 k-mesh): 13 to 18 s each on 16 vCPUs (AMD EPYC), summing to 65 s.", "Together these used 44 vCPU-minutes."]}}